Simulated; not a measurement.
{"formula": "BiFeSc2O6", "space_group": "R3", "property": "magnetic ground state among collinear orders", "method": {"name": "r²SCAN+U (U = 2.5 eV on Fe)", "program": "dft", "known_error": "On oxides and halides with a U in our tests, it told rightly whether a magnet has a net moment or is an antiferromagnet in 158 of 184, missed measured ordered moments by 0.3 μB on average, and gave an order to 10 of 11 that really have none. Its competing phases and elements may have used any of our builds. Put on one zero, their energies agreed within 0.13 meV per atom in nine of ten, but about one magnetic run in fifty ended in another state."}, "notes": ["The moments are spins alone, and a site's is that within a sphere whose radius is about 0.4 of its atom's shortest bond.", "A label such as O1 counts that element's sites, in the structure's order.", "The values with spin–orbit coupling rest on a further run, with no atom moved and the spins started along c. All the others leave it out.", "In our tests on oxides, the gap in r²SCAN with a U missed measured ones by 0.5 eV on average, and was about as often too wide as too narrow.", "With spin–orbit coupling a gap in r²SCAN+U is usually too narrow, so it needn't be nearer the real one than the gap without."], "caution": "Some of these results are doubtful; see the notes after them.", "structure": {"cell": {"a": 5.441, "c": 14.406}, "sites": [["Bi", "3a", 0, 0, 0], ["Fe", "3a", 0, 0, 0.4822], ["Sc", "3a", 0, 0, 0.2728], ["Sc", "3a", 0, 0, 0.7813], ["O", "9b", 0.017, 0.6686, 0.5416], ["O", "9b", 0.0312, 0.4156, 0.0475]], "relaxed_in": "r²SCAN+U (U = 2.5 eV on Fe)", "starting_structure": "a calculated one from the Alexandria database"}, "values": {"magnetic_order": "antiferromagnetic", "kind_of_order_is_decided_in_this_method": true, "net_moment_μB_per_formula_unit": 0.0, "site_moments_μB": {"Fe": [4.01, -4.01], "O1": [0.1, -0.1], "O2": [0.08, -0.08]}, "with_spin_orbit": {"sizes_of_spin_moments_μB": {"Fe": 4.0}}, "without_it_on_the_same_k_points": {"sizes_of_spin_moments_μB": {"Fe": 4.01}}, "list_of_orders": [{"order": "the ground state's order (spins opposed in 2/3 of the Fe–Fe pairs at 5.44 Å and 1/3 at 5.74 Å)", "energy_meV_per_magnetic_atom": -2.2}, {"order": "spins opposed in none of the Fe–Fe pairs at 5.44 Å and all at 5.74 Å", "energy_meV_per_magnetic_atom": -1.4}, {"order": "parallel spins", "energy_meV_per_magnetic_atom": 0}, {"order": "spins opposed in 2/3 of the Fe–Fe pairs at 5.44 Å and 2/3 at 5.74 Å", "energy_meV_per_magnetic_atom": 0.7}]}, "ground_state": {"method": "r²SCAN+U", "program": "dft", "energy_above_hull_meV_per_atom": 98}, "notes_on_the_results": {"notes": ["By their coarse meshes of k-points, the list's energies can be several meV off.", "Spins are opposed in 2/3 of the Fe–Fe pairs at 5.44 Å and in 1/3 at 5.74 Å. The spins form alternating (101) layers, 4.5 Å apart.", "This is the lowest state found from five collinear starts. The list's distances and energies, per Fe, are from rougher runs with fewer k-points, on the structure relaxed from parallel spins. With the full k-points, and relaxed only where that promised a gain, this state lies 2.2 meV per Fe below parallel spins. Relaxing this order promised next to no gain, so its structure is the one to which the parallel start relaxed. The list leaves out the state without moments, which lies at +2949."]}}